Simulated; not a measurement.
{"material": "amorphous Mo₇₆Fe₁₅N₉", "nominal_atomic_percent": {"Fe": 15.0, "Mo": 76.0, "N": 9.0}, "how_its_cells_were_made": "The learned potential PET-OMat-S 1.0 cooled 6 melts of about 100 atoms (starting temperature 3100 to 3500 K) at 69 to 230 K/ps, with its pressure corrected to DFT's, to 45% of their starting temperature, and then to 300 K in a few ps. VASP, in r²SCAN at one k-point, with collinear spin from a ferromagnetic start, then relaxed each glass's atoms and volume at 0 K. Springs keep nitrogen atoms from pairing while a cell is hot, so a real melt might lose that nitrogen as gas. So fast a quench leaves more disorder than a real glass has, and the composition may really crystallise or unmix.", "cell": "Number 6 of 6. One cell's values scatter about the glass's.", "atoms_in_the_cell": {"Fe": 15, "Mo": 77, "N": 10}, "structure": {"method": "A learned potential's quench, relaxed in r²SCAN by VASP.", "cubic_cell_side_angstrom": 11.378, "positions_angstrom": {"Fe": [[10.59, 5.66, 0.59], [10.35, 8.19, 11.04], [1.49, 4.86, 11.04], [5.42, 1.01, 2.91], [4.27, 11.33, 4.61], [8.73, 10.43, 7.52], [3.74, 3.56, 8.2], [1.5, 1.2, 0.83], [2.2, 10.69, 7.23], [5.75, 9.8, 10.92], [11.37, 6.31, 9.72], [7.81, 6.37, 7.2], [0.56, 3.03, 3.09], [0.26, 3.12, 0.75], [7.17, 6.23, 4.22]], "Mo": [[8.27, 0.97, 3.16], [8.2, 8.33, 3.2], [3.03, 3.3, 1.62], [6.44, 0.97, 10.57], [2.18, 11.05, 10.02], [11.37, 1.65, 9.88], [10.16, 3.88, 10.08], [5.79, 5.26, 8.64], [2.75, 8.12, 6.71], [5.33, 7.33, 6.94], [9.55, 10.85, 5.0], [3.04, 5.2, 6.55], [5.5, 4.82, 1.64], [8.45, 1.41, 6.48], [5.8, 6.52, 10.86], [10.58, 2.63, 7.3], [6.53, 2.29, 1.29], [11.07, 11.06, 8.17], [1.82, 10.23, 1.58], [6.95, 8.37, 8.94], [7.9, 5.86, 1.57], [7.42, 3.55, 3.4], [11.26, 9.44, 3.76], [2.62, 7.89, 2.59], [5.71, 4.56, 6.0], [9.37, 3.33, 1.68], [1.29, 7.43, 0.19], [8.51, 6.21, 9.96], [1.18, 8.77, 9.11], [6.04, 2.4, 8.16], [1.26, 5.32, 2.33], [8.06, 8.59, 6.16], [3.44, 6.07, 0.79], [2.42, 2.49, 10.36], [8.0, 8.18, 0.32], [7.0, 10.66, 1.55], [6.06, 1.62, 5.38], [0.22, 4.47, 5.61], [1.18, 4.3, 8.44], [4.1, 9.23, 8.89], [9.07, 1.18, 0.33], [8.63, 4.39, 5.59], [9.98, 2.43, 4.47], [8.73, 1.43, 9.13], [3.69, 1.89, 6.19], [4.76, 3.59, 10.66], [9.75, 8.09, 8.39], [8.07, 3.91, 8.13], [4.74, 10.23, 6.66], [10.78, 7.53, 2.19], [0.6, 0.76, 5.36], [4.91, 8.29, 4.38], [10.08, 5.36, 7.67], [2.38, 9.9, 4.62], [3.44, 8.79, 11.34], [9.9, 5.3, 3.46], [2.66, 1.11, 3.15], [6.53, 11.05, 8.3], [3.21, 6.39, 9.2], [8.58, 10.27, 10.23], [4.77, 3.2, 3.72], [1.23, 6.68, 4.61], [1.69, 1.74, 7.75], [4.14, 0.82, 8.96], [11.0, 0.71, 2.52], [11.26, 9.19, 6.36], [9.59, 10.02, 1.66], [7.38, 3.7, 10.68], [5.67, 7.72, 1.8], [4.37, 10.17, 2.33], [4.08, 0.69, 0.54], [9.97, 7.12, 5.25], [2.42, 3.69, 4.56], [0.73, 6.78, 7.3], [6.78, 10.54, 4.57], [4.04, 5.76, 3.65], [11.27, 10.66, 11.19]], "N": [[1.13, 11.13, 3.54], [5.4, 6.38, 5.07], [2.93, 7.92, 4.65], [5.09, 7.31, 9.04], [6.13, 8.99, 5.84], [8.93, 4.77, 0.19], [7.1, 3.05, 6.44], [2.85, 4.43, 9.72], [6.3, 9.29, 3.01], [10.56, 9.55, 9.6]]}}, "density": {"method": "The volume that VASP's r²SCAN gave after the learned potential's quench.", "known_error": "Against 31 measured amorphous metals it was 3% high on average, and its root-mean-square error in a change was 9%.", "g_per_cm3": 9.43}}